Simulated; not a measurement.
{"formula": "YRh2", "space_group": "Fd-3m", "property": "surface energy and work function", "of": {"face": "(1 0 0)", "termination": "half a plane of Y, with 2 Rh at 0.94 Å beneath it as cut"}, "method": {"name": "r²SCAN on a slab", "program": "dft", "known_error": "In our r²SCAN tests, work functions were 0.2 eV too low on average and up to 0.7 (37 faces of 16 crystals), and five elements' mean surface energies within 21% of measurement; compounds' are untested."}, "notes": ["The surface stress is rough: in our test on one face of a metal, it went from 0.8 to 1.9 N/m with the mesh and the thickness.", "The cut leaves half of one plane on each side, and a face that ends in a whole plane can have very different values.", "The cut breaks 35.6 Y–Rh (3.11 Å), 14.2 Rh–Rh (2.65 Å) and 7.1 Y–Y (3.25 Å) bonds per nm², for the two new faces together.", "The slab is bare and stoichiometric. A learned potential (PET-OMat) chose its cut and starting positions, from which r²SCAN relaxed it. A reconstruction may have been missed, and no other thickness was tried."], "values": {"surface_energy_J_per_m2": 1.88, "work_function_eV": 3.61, "tensile_surface_stress_averaged_over_directions_N_per_m": 1.7, "outer_atoms_move_out_from_slab_middle_A": {"Y": -0.24}}, "structure": {"origin_choice": 2, "cell": {"a": 7.499}, "sites": [["Y", "8a", 0.125, 0.125, 0.125], ["Rh", "16d", 0.5, 0.5, 0.5]], "relaxed_in": "r²SCAN", "starting_structure": "a measured one from the Crystallography Open Database", "slab": {"atoms": 48, "thickness_A": 15.0, "surface_cell": {"a": 7.5, "b": 7.5, "gamma": 90.0}}}, "ground_state": {"method": "r²SCAN", "program": "dft", "energy_above_hull_meV_per_atom": 0, "magnetic_order": "none"}, "notes_on_the_results": {"notes": ["Another cut of this face gives 2.02 J/m², as the mean of its two sides.", "Another cut of this face gives 1.98 J/m²."]}, "run_times": {"this_property": ["The learned potential PET-OMat, first guess at the structure, which DFT may not use (6 atoms): 15 s on 4 vCPUs (AMD EPYC).", "The learned potential PET-OMat, screening and relaxations of candidate slabs, 4 runs (at most 112 atoms): from 44 s (1 face) to 3.5 min (7 faces) on 16 vCPUs (AMD EPYC), summing to 5.7 min.", "r²SCAN relaxation in a fixed cell, 2 runs (cell with vacuum, 4 steps): 69 s (24 atoms, 49 k-points) and 3.7 min (30 atoms, 35 k-points) on 4 vCPUs (Intel Xeon 6975P-C).", "r²SCAN relaxation in a fixed cell (48 atoms, 28 k-points, cell with vacuum, 6 steps): 7 s on one H100 GPU.", "r²SCAN relaxation in a fixed cell, 5 runs (cell with vacuum): from 29 s (24 atoms, 49 k-points, 5 steps) to 89 s (48 atoms, 28 k-points, 5 steps) on 16 vCPUs (AMD EPYC), summing to 4.8 min.", "r²SCAN single point, 7 runs: from 40 s (6 atoms, 2,178 k-points) to 8.0 min (30 atoms, 88 k-points, cell with vacuum) on 4 vCPUs, summing to 17 min.", "r²SCAN single point, 2 runs (48 atoms, cell with vacuum): 5 s (64 k-points) and 6 s (66 k-points) on one H100 GPU.", "r²SCAN single point, 5 runs: from 38 s (24 atoms, 121 k-points, cell with vacuum) to 81 s (48 atoms, 66 k-points, cell with vacuum) on 16 vCPUs (AMD EPYC), summing to 5.1 min.", "Together these used 5.7 vCPU-hours and 18 s of an H100.", "These runs were for 8 cuts of its faces together."]}}